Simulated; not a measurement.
{"series": "Capture at the (+4/+3) level of defects on a site of O in α-Al₂O₃", "what_changes": "the atom that is put in", "about": "These values are gathered from the members' own records, and the series may have further members that aren't given here. A pair of members is compared in the methods that have both. The methods disagree on it if two put it in opposite orders, each by more than any stated margin, and it's otherwise too close to tell if one is within that margin. Signs are counted likewise. A percentage is null where the mean size is within the margin. Agreement between methods doesn't show that they're right.", "quantities": [{"quantity": "the level above the valence band, in eV", "methods_and_checks": ["DFT, in supercells of 120 to 224 sites, with the screened hybrid HSE06, r²SCAN with 1/ε∞ of exact exchange (DD-r²SCAN), the middle-range hybrid HISS and plain r²SCAN. Each has its own band edges and its own curves, along the line between the two charges' minima. A small v is a vacancy. HSE06's levels passed their lab check, missing 55 measured ones, mostly in Si, Ge and GaN, by 0.13 eV on average (10% of the gap), while HISS's and r²SCAN's failed it. HSE06's differences within a host missed by 0.14 eV, nearly their own mean size, its only three in oxides were about 0.4 eV too shallow, and no gate oxide or silicon nitride was checked."], "members": [{"member": "C_O", "note": "Its own record has further notes. In C_O(+4), C has left its site. In C_O(+3), C has left its site. The search for starts, in HSE06 or r²SCAN, met a state well under its own lowest C_O(+4), at this charge or another, in which the host had rearranged further or another defect had formed. That state wasn't taken as a start.", "DD-r²SCAN": 2.42, "HISS": 2.05, "r²SCAN": 0.6}, {"member": "N_O", "note": "Its own record has further notes. In N_O(+4), N has left its site. In N_O(+3), N has left its site. It's outside the gap in r²SCAN.", "HSE06": 0.21, "DD-r²SCAN": 1.28, "r²SCAN": -0.6}, {"member": "P_O", "note": "Its own record has further notes. In P_O(+4), P has left its site. In P_O(+3), P has left its site.", "HSE06": 2.99, "DD-r²SCAN": 4.14, "HISS": 3.65, "r²SCAN": 2.25}, {"member": "S_O", "note": "+3 is never the stable charge. Its own record has further notes. In S_O(+4), S has left its site. In S_O(+3), S has left its site.", "HSE06": 3.64, "DD-r²SCAN": 4.69, "HISS": 4.37, "r²SCAN": 2.61}, {"member": "As_O", "note": "Its own record has further notes. In As_O(+4), As has left its site. In As_O(+3), As has left its site.", "HSE06": 3.0, "DD-r²SCAN": 4.12, "HISS": 3.64, "r²SCAN": 2.25}, {"member": "Se_O", "note": "+3 is never the stable charge. Its own record has further notes. In Se_O(+4), Se has left its site.", "HSE06": 3.25, "DD-r²SCAN": 4.27, "HISS": 3.96, "r²SCAN": 2.31}, {"member": "Br_O", "note": "+4 is never the stable charge. +3 is never the stable charge. Its own record has further notes. In Br_O(+4), Br has left its site.", "HSE06": 1.43, "DD-r²SCAN": 2.27, "HISS": 2.05, "r²SCAN": 0.47}, {"member": "Te_O", "note": "+3 is never the stable charge. Its own record has further notes. In Te_O(+4), Te has left its site.", "HSE06": 3.39, "DD-r²SCAN": 4.42, "HISS": 4.08, "r²SCAN": 2.57}]}, {"quantity": "the mean of the two charges' relaxation energies, in eV", "methods_and_checks": ["DFT, in supercells of 120 to 224 sites, with the screened hybrid HSE06, r²SCAN with 1/ε∞ of exact exchange (DD-r²SCAN), the middle-range hybrid HISS and plain r²SCAN. Each has its own band edges and its own curves, along the line between the two charges' minima. A small v is a vacancy. These missed their lab check: 20 in HSE06, mostly in GaN, were too large by 0.17 eV on average (53% of their mean), as an offset and not a factor, though changes within a host were good to 28%."], "members": [{"member": "C_O", "note": "Its own record has further notes. In C_O(+4), C has left its site. In C_O(+3), C has left its site.", "HSE06": 1.81, "DD-r²SCAN": 1.96, "HISS": 1.96, "r²SCAN": 1.65}, {"member": "N_O", "note": "Its own record has further notes. In N_O(+4), N has left its site. In N_O(+3), N has left its site. HSE06's and r²SCAN's rest on an extended curve.", "HSE06": 1.76, "DD-r²SCAN": 1.95, "HISS": 1.95, "r²SCAN": 1.53}, {"member": "P_O", "note": "Its own record has further notes. In P_O(+4), P has left its site. In P_O(+3), P has left its site.", "HSE06": 1.7, "DD-r²SCAN": 1.84, "HISS": 1.85, "r²SCAN": 1.68}, {"member": "S_O", "note": "+3 is never the stable charge. Its own record has further notes. In S_O(+4), S has left its site. In S_O(+3), S has left its site.", "HSE06": 2.51, "DD-r²SCAN": 2.73, "HISS": 2.73, "r²SCAN": 2.44}, {"member": "As_O", "note": "Its own record has further notes. In As_O(+4), As has left its site. In As_O(+3), As has left its site.", "HSE06": 1.59, "DD-r²SCAN": 1.71, "HISS": 1.73, "r²SCAN": 1.56}, {"member": "Se_O", "note": "+3 is never the stable charge. Its own record has further notes. In Se_O(+4), Se has left its site.", "HSE06": 2.06, "DD-r²SCAN": 2.22, "HISS": 2.23, "r²SCAN": 1.98}, {"member": "Br_O", "note": "+4 is never the stable charge. +3 is never the stable charge. Its own record has further notes. In Br_O(+4), Br has left its site.", "HSE06": 2.2, "DD-r²SCAN": 2.43, "HISS": 2.48, "r²SCAN": 1.9}, {"member": "Te_O", "note": "+3 is never the stable charge. Its own record has further notes. In Te_O(+4), Te has left its site.", "HSE06": 1.57, "DD-r²SCAN": 1.68, "HISS": 1.7, "r²SCAN": 1.51}], "agreement": {"margin": 0.03, "all methods": {"on_each_member's_sign": {"agree": 8, "disagree": 0}, "on_each_pair's_order": {"agree": 21, "disagree": 2, "too_close_to_tell": 5}}, "DD-r²SCAN against HSE06": {"on_each_member's_sign": {"agree": 8, "disagree": 0}, "on_each_pair's_order": {"agree": 26, "disagree": 0, "too_close_to_tell": 2}, "mean_difference": 0.165, "mean_absolute_difference_as_percent_of_the_mean_size": 8.7, "mean_absolute_difference_in_changes_between_members_as_percent_of_their_mean_size": 13.9}, "HISS against HSE06": {"on_each_member's_sign": {"agree": 8, "disagree": 0}, "on_each_pair's_order": {"agree": 26, "disagree": 0, "too_close_to_tell": 2}, "mean_difference": 0.179, "mean_absolute_difference_as_percent_of_the_mean_size": 9.4, "mean_absolute_difference_in_changes_between_members_as_percent_of_their_mean_size": 14.8}, "r²SCAN against HSE06": {"on_each_member's_sign": {"agree": 8, "disagree": 0}, "on_each_pair's_order": {"agree": 22, "disagree": 2, "too_close_to_tell": 4}, "mean_difference": -0.119, "mean_absolute_difference_as_percent_of_the_mean_size": 6.3, "mean_absolute_difference_in_changes_between_members_as_percent_of_their_mean_size": 30.4}}}, {"quantity": "the classical barrier to capturing an electron, in eV, where the level is in the gap and the curves give one under 2.5", "methods_and_checks": ["DFT, in supercells of 120 to 224 sites, with the screened hybrid HSE06, r²SCAN with 1/ε∞ of exact exchange (DD-r²SCAN), the middle-range hybrid HISS and plain r²SCAN. Each has its own band edges and its own curves, along the line between the two charges' minima. A small v is a vacancy. These missed their lab check: half of 16 in HSE06 were 0.12 to 2.3 eV where the measured activation energy is under 0.09, so a high one doesn't show that the real capture is slow."], "members": [{"member": "C_O", "note": "Its own record has further notes. In C_O(+4), C has left its site. In C_O(+3), C has left its site. HSE06's is over 2.5."}, {"member": "N_O", "note": "Its own record has further notes. In N_O(+4), N has left its site. In N_O(+3), N has left its site. HSE06's is over 2.5."}, {"member": "P_O", "note": "Its own record has further notes. In P_O(+4), P has left its site. In P_O(+3), P has left its site. HSE06's is over 2.5."}, {"member": "S_O", "note": "+3 is never the stable charge. Its own record has further notes. In S_O(+4), S has left its site. In S_O(+3), S has left its site. HSE06's, DD-r²SCAN's, HISS's and r²SCAN's rest on an extended curve."}, {"member": "As_O", "note": "Its own record has further notes. In As_O(+4), As has left its site. In As_O(+3), As has left its site. HSE06's is over 2.5."}, {"member": "Se_O", "note": "+3 is never the stable charge. Its own record has further notes. In Se_O(+4), Se has left its site. HSE06's, HISS's and r²SCAN's rest on an extended curve."}, {"member": "Br_O", "note": "+4 is never the stable charge. +3 is never the stable charge. Its own record has further notes. In Br_O(+4), Br has left its site. HSE06's is over 2.5."}, {"member": "Te_O", "note": "+3 is never the stable charge. Its own record has further notes. In Te_O(+4), Te has left its site. HSE06's, HISS's and r²SCAN's rest on an extended curve."}]}, {"quantity": "the classical barrier to capturing a hole, in eV, where the level is in the gap and the curves give one under 2.5", "methods_and_checks": ["DFT, in supercells of 120 to 224 sites, with the screened hybrid HSE06, r²SCAN with 1/ε∞ of exact exchange (DD-r²SCAN), the middle-range hybrid HISS and plain r²SCAN. Each has its own band edges and its own curves, along the line between the two charges' minima. A small v is a vacancy. These missed their lab check: half of 16 in HSE06 were 0.12 to 2.3 eV where the measured activation energy is under 0.09, so a high one doesn't show that the real capture is slow."], "members": [{"member": "C_O", "note": "Its own record has further notes. In C_O(+4), C has left its site. In C_O(+3), C has left its site.", "HSE06": 0.01, "DD-r²SCAN": 0.06, "HISS": 0.01}, {"member": "N_O", "note": "Its own record has further notes. In N_O(+4), N has left its site. In N_O(+3), N has left its site.", "DD-r²SCAN": 0.06}, {"member": "P_O", "note": "Its own record has further notes. In P_O(+4), P has left its site. In P_O(+3), P has left its site.", "r²SCAN": 0.08}, {"member": "S_O", "note": "+3 is never the stable charge. Its own record has further notes. In S_O(+4), S has left its site. In S_O(+3), S has left its site.", "HSE06": 0.08, "r²SCAN": 0.0}, {"member": "As_O", "note": "Its own record has further notes. In As_O(+4), As has left its site. In As_O(+3), As has left its site."}, {"member": "Se_O", "note": "+3 is never the stable charge. Its own record has further notes. In Se_O(+4), Se has left its site.", "r²SCAN": 0.02}, {"member": "Br_O", "note": "+4 is never the stable charge. +3 is never the stable charge. Its own record has further notes. In Br_O(+4), Br has left its site.", "HSE06": 0.08, "DD-r²SCAN": 0.0, "HISS": 0.03}, {"member": "Te_O", "note": "+3 is never the stable charge. Its own record has further notes. In Te_O(+4), Te has left its site."}]}]}